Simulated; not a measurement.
{"formula": "CaSc2Ga4", "space_group": "Immm", "property": "electric field gradients and quadrupole couplings", "method": {"name": "r²SCAN", "program": "dft", "known_error": "In our tests on 74 crystals, 83 quadrupole couplings of various elements lay typically 10% from the measured ones, and within 25% four times in five, though small ones can be far off."}, "notes": ["The gradients are for atoms at rest. Vzz is the tensor's principal value of largest size. A coupling is the size of eQVzz/h, for the isotope's tabulated quadrupole moment Q (Stone, IAEA, INDC(NDS)-0833, 2021). A site's number counts its element's sites in the structure's order."], "caution": "Some of these results are doubtful; see the notes after them.", "structure": {"cell": {"a": 4.005, "b": 4.09, "c": 17.758}, "sites": [["Ca", "2a", 0, 0, 0], ["Sc", "4j", 0.5, 0, 0.3116], ["Ga", "4i", 0, 0, 0.429], ["Ga", "4j", 0.5, 0, 0.153]], "relaxed_in": "r²SCAN", "starting_structure": "a calculated one from the Alexandria database"}, "values": {"sites": {"Ca": {"Vzz_1e21_V_per_m2": 0.78, "asymmetry": 0.95, "isotope": "43Ca", "quadrupole_coupling_size_MHz": 0.772, "highest_NQR_line_MHz": 0.15}, "Sc": {"Vzz_1e21_V_per_m2": -1.21, "asymmetry": 0.16, "isotope": "45Sc", "quadrupole_coupling_size_MHz": 6.43, "highest_NQR_line_MHz": 1.37}, "Ga1": {"Vzz_1e21_V_per_m2": 1.76, "asymmetry": 0.85, "Vzz_axis": "along a", "isotope": "69Ga", "quadrupole_coupling_size_MHz": 7.27, "highest_NQR_line_MHz": 4.05}, "Ga2": {"Vzz_1e21_V_per_m2": 2.28, "asymmetry": 0.44, "Vzz_axis": "along a", "isotope": "69Ga", "quadrupole_coupling_size_MHz": 9.42, "highest_NQR_line_MHz": 4.86}}}, "ground_state": {"method": "r²SCAN", "program": "dft", "energy_above_hull_meV_per_atom": 51, "magnetic_order": "none"}, "notes_on_the_results": {"notes": ["By Löwdin's projections, Ga1's p orbital along the axis of Vzz holds 0.88 electrons, and the two across it 0.79 each on average; Ga2's p orbital along the axis of Vzz holds 0.91 electrons, and the two across it 0.88 each on average. These counts move charge from anions to cations, so they compare only between sites with like neighbours, and to about 0.03 electron. In our tests an imbalance of under 0.2 electron followed the gradient poorly.", "At Ca and Sc, a coarser mesh of k-points may change the gradient by up to a quarter, or by 0.04 × 10²¹ V/m² where it is small.", "Where the asymmetry is near 1, Vzz's sign and axis say little."]}, "run_times": {"this_property": ["r²SCAN single point with electric field gradients, 2 runs (7 atoms): 14 s (1,280 k-points) and 19 s (2,700 k-points) on 16 vCPUs (AMD EPYC).", "r²SCAN single point (7 atoms, 576 k-points): 20 s on 4 vCPUs (AMD EPYC).", "Together these used 10 vCPU-minutes."]}}